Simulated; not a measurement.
{"formula": "NaHF2", "space_group": "I4/mcm", "property": "effective masses", "method": {"name": "r²SCAN without spin–orbit coupling or phonons, as the bare bands' conductivity masses, averaged over each edge's carriers at 300 K", "program": "The DFT code and BoltzTraP2 26.3.1", "known_error": "We have no test on bands as narrow as its holes', whose masses depend strongly on the functional, and whose real carriers often hop as small polarons, while in our tests the electrons' masses of 12 semiconductors were 8% off HSE06's."}, "notes": ["A carrier's mass is the harmonic mean over directions.", "The distance to the next band is the least at one k-point, among the states within 0.1 eV of the edge.", "Values are capped at 50 mₑ. A heavier mass is only rough, and the interpolation's noise can make it far too light.", "Coordinates of k are in the reciprocal axes of the conventional cell.", "The remaining notes are on the crystal's structure and ground state.", "The gap of a halide in r²SCAN is typically 25 to 35% too narrow, by our tests."], "caution": "Some of these results are doubtful; see the notes after them.", "structure": {"cell": {"a": 5.145, "c": 5.753}, "sites": [["Na", "4a", 0, 0, 0.25], ["H", "4d", 0, 0.5, 0], ["F", "8h", 0.1563, 0.6563, 0]], "relaxed_in": "r²SCAN", "starting_structure": "a calculated one from the Materials Cloud three-dimensional crystals database, as copied in the data set Massive Atomic Diversity"}, "values": {"electron_mass_mₑ": 0.57, "electron_masses_by_direction_mₑ": {"in the ab plane": 0.58, "along c": 0.56}, "electron_density_of_states_mass_mₑ": 0.57, "effective_density_of_conduction_states_at_300_K_per_cm3": 1.1e+19, "conduction_bottom_at": "Γ", "distance_to_the_next_conduction_band_eV": "over 5", "hole_mass_mₑ": 4.2, "hole_masses_by_direction_mₑ": {"in the ab plane": 2.9, "along c": "over 50"}, "hole_density_of_states_mass_mₑ": 10, "effective_density_of_valence_states_at_300_K_per_cm3": 8.1e+20, "valence_top_at": "zone-boundary point k = (0, 0, 1)", "distance_to_the_next_valence_band_eV": 0.02}, "ground_state": {"method": "r²SCAN", "program": "dft", "energy_above_hull_meV_per_atom": 18, "magnetic_order": "none"}, "notes_on_the_results": {"notes": ["Electrons, whose edge lies at Γ: 0.58 mₑ in the ab plane and 0.56 along c, with a harmonic mean of 0.57. Their density-of-states mass, with all bands and valleys, is 0.57 mₑ. At the edge's own wavevector, the next band lies 6.68 eV higher. Among the states within 0.1 eV of the edge, that vertical distance falls to about 6.52 eV.", "Holes, whose edge lies at the zone-boundary point k = (0, 0, 1): 2.85 mₑ in the ab plane and 89 along c, with a harmonic mean of 4.21. Their density-of-states mass, with all bands and valleys, is 10.1 mₑ. At the edge's own wavevector, the next band lies 0.16 eV lower. Among the states within 0.1 eV of the edge, that vertical distance falls to about 0.02 eV.", "HSE06 puts the valence top near k = (0.11, 0.11, 0), so the holes' masses may differ from these.", "The remaining notes are on the crystal's structure and ground state.", "The crystal lies 18 meV per atom above another structure of this formula, a measured one (COD 1541847) in space group R-3m."]}, "run_times": {"this_property": ["r²SCAN single point with band energies, 5 runs (8 atoms, 5×5×5 k-mesh): from 6 s (bands at 75 k-points) to 11 s (bands at 320 k-points) on 4 vCPUs (AMD EPYC), summing to 45 s.", "BoltzTraP2, band interpolation and Boltzmann transport (8 atoms, 6 bands, 581 irreducible k-points): 21 s on 4 vCPUs (AMD EPYC).", "Together these used 4.4 vCPU-minutes."]}}